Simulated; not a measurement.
{"formula": "BiCuW2O8", "space_group": "P-1", "property": "point defect", "of": {"defect": "W on Bi's site"}, "method": {"name": "r²SCAN supercell at one k-point, searched from several starting structures in PBEsol, corrected for its size, and set against HSE06's band edges", "program": "VASP 6.6.1, with our DFT code for the band edges and the permittivity, and pydefect 0.10.1 for the correction"}, "notes": ["Charges from +3 to +1 were calculated, in a supercell of 60 atoms whose images lie 9.5 Å apart. There, at one mean-value k-point, away from Γ, VASP relaxed eight defect structures with PBEsol, and then, with r²SCAN, the best at each charge that the defect held. A relaxation stops, often at its first step in the second functional, once it is predicted to gain under 4 meV more in the first or 8 meV in the second, and that gain is counted. One that runs out of steps may have up to 50 meV left. The size correction (after Kumagai and Oba) uses a static permittivity of 20 to 78 by axis.", "The band edges are HSE06's, by our DFT code, 2.3 eV apart. Aligned by the mean electrostatic potential, HSE06's valence-band top lies 0.72 eV below r²SCAN's, and its conduction-band bottom 0.33 eV above r²SCAN's, whose gap is 1.29 eV with the supercell's settings. These values leave out spin–orbit coupling, which narrows the ground state's gap by 0.41 eV. Unless it is said below, a deep level stays put while those edges move, so its depth changes by that edge's shift.", "The remaining notes are on the crystal's structure and ground state.", "A measured crystal that otherwise matches it is reported with a distortion to a lower symmetry, which the calculated one lacks.", "r²SCAN binds monovalent Cu in oxides too weakly against divalent Cu and the metal, by about 0.1 eV for each Cu atom in our test against measurement. So it makes Cu₂O unstable against CuO and Cu, though the real one is stable.", "r²SCAN puts Cu's and Ag's filled d levels too high, so such a compound's gap is typically 0.8 to 1.5 eV too narrow, and can close.", "With spin–orbit coupling a gap in r²SCAN is usually too narrow, so it needn't be nearer the real one than the gap without."], "caution": "Some of these results are doubtful; see the notes after them.", "values": {"stable_charges": null, "transition_levels": null, "formation_energy_with_fermi_level_at_valence_band_top_eV": null, "formation_energy_with_fermi_level_in_mid_gap_eV": null}, "structure": {"cell": {"a": 5.01, "b": 6.052, "c": 6.161, "alpha": 109.45, "beta": 92.08, "gamma": 112.49}, "sites": [["Bi", "1a", 0, 0, 0], ["Cu", "1f", 0.5, 0, 0.5], ["W", "2i", 0.2443, 0.4767, 0.6667], ["O", "2i", 0.003, 0.254, 0.7759], ["O", "2i", 0.032, 0.6899, 0.6623], ["O", "2i", 0.4608, 0.2968, 0.5227], ["O", "2i", 0.4965, 0.7255, 0.9244]], "relaxed_in": "r²SCAN", "starting_structure": "a measured one from the Crystallography Open Database"}, "ground_state": {"method": "r²SCAN", "program": "our DFT code", "energy_above_hull_meV_per_atom": 28, "magnetic_order": "none"}, "notes_on_the_results": {"notes": ["The defect's levels aren't settled, since at a charge of +3 and +1 the whole cell rearranged. Started from the same rearrangement, the perfect supercell gains nothing that matters in PBEsol, so the rearrangement is the defect's own, and reaches too far for this cell.", "These further numbers aren't settled. States at a charge of +3 and +1 aren't counted, since the whole cell rearranged. If they are counted, then by r²SCAN's own states, at +3 and +1, (+3/+1) lies 1.10 eV above the valence-band top. The formation energy in mid-gap is then 4.01 eV, under the conditions of growth that favour the defect most.", "The remaining notes are on the crystal's structure and ground state.", "The crystal's relaxation began in space group P1 with 12 atoms in the primitive cell, and ended within 0.03 Å of the higher symmetry of space group P-1."], "on_the_method": {"known_error": "This sort of defect wasn't checked systematically, but donors' levels deeper than 0.1 eV were 0.4 eV from measured ones on average, and anion vacancies' 0.6 eV; formation energies were 0.5 eV off for Schottky and Frenkel pairs, nearly all in halides, and a like calculation of neutral oxygen vacancies was 0.8 eV off."}}, "run_times": {"this_property": ["Our DFT code, r²SCAN single point (12 atoms, 64 k-points): 11 s on 4 vCPUs (AMD EPYC).", "Our DFT code, r²SCAN single point (12 atoms, 240 k-points): 10 s on 16 vCPUs (AMD EPYC).", "Our DFT code, HSE06 single point with band energies (12 atoms, 120 k-points, bands at 5 k-points): 4.8 min on 16 vCPUs (AMD EPYC).", "Our DFT code, r²SCAN single point with band energies (12 atoms, 120 k-points, bands at 4 k-points): 25 s on 4 vCPUs (AMD EPYC).", "Our DFT code, r²SCAN DFPT Γ-point phonons, permittivity and Born charges with their ground state (12 atoms, 150 k-points, further k-points of its own for the field's response): 81 s on 16 vCPUs (AMD EPYC).", "pydefect, finite-size charge corrections, 10 runs: 2 to 3 s each on 4 vCPUs (Intel Xeon), summing to 28 s.", "Its runs, timed or not, include those on the perfect crystal, and any on an element, but not those behind its hull of competing phases."]}}